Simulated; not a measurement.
{"formula": "Zr2Cu3Zn", "space_group": "P6_3/mmc", "property": "electric field gradients and quadrupole couplings", "method": {"name": "r²SCAN", "program": "dft", "known_error": "In our tests on 74 crystals, none a known magnet or with a U, 83 quadrupole couplings lay typically 10% from the measured ones, but small ones can be far off, and in four salts with nearly degenerate d orbitals Fe's Mössbauer splittings were mostly 1.6 to 3 times too large."}, "notes": ["The gradients are for atoms at rest. Vzz is the tensor's principal value of largest size. A coupling is the size of eQVzz/h, for the isotope's tabulated quadrupole moment Q (Stone, IAEA, INDC(NDS)-0833, 2021).", "The gradients are those of the magnetic state, whose order, uneven filling of the orbitals or slight distortion can give a site a gradient or an asymmetry that the structure's symmetry forbids. Where it makes a site's atoms differ, the largest is given. An NQR line leaves out the hyperfine field of that order, which would split it.", "The remaining notes are on the crystal's structure and ground state.", "r²SCAN can give a metal moments that are too large, or that the real one lacks, and can choose the wrong order."], "caution": "Some of these results are doubtful; see the notes after them.", "values": {"sites": {"Zr": {"Vzz_1e21_V_per_m2": -0.32, "asymmetry": 0.0, "isotope": "91Zr", "quadrupole_coupling_size_MHz": 1.36, "highest_NQR_line_MHz": 0.408}, "Cu": {"Vzz_1e21_V_per_m2": 0.8, "asymmetry": 0.72, "Vzz_axis": "along c", "isotope": "63Cu", "quadrupole_coupling_size_MHz": 4.27, "highest_NQR_line_MHz": 2.31}, "Zn": {"Vzz_1e21_V_per_m2": 0.98, "asymmetry": 0.0, "isotope": "67Zn", "quadrupole_coupling_size_MHz": 2.9, "highest_NQR_line_MHz": 0.87}}}, "structure": {"cell": {"a": 5.122, "c": 8.145}, "sites": [["Zr", "4f", "1/3", "2/3", 0.0562], ["Cu", "6h", 0.831, 0.662, 0.25], ["Zn", "2a", 0, 0, 0]], "relaxed_in": "r²SCAN", "starting_structure": "a calculated one from the Alexandria database"}, "ground_state": {"method": "r²SCAN", "program": "dft", "energy_above_hull_meV_per_atom": 55, "magnetic_order": "ferromagnetic"}, "notes_on_the_results": {"notes": ["By Löwdin's projections, Cu's d orbitals hold 9.71 electrons, and dxy + dx²−y² − (dxz + dyz)/2 − dz² is +0.02, with z along the axis of Vzz. These counts move charge from anions to cations, so they compare only between sites with like neighbours, and to about 0.03 electron. A positive imbalance makes Vzz more positive, but uneven p orbitals, which aren't counted, often outweigh it.", "At Zr and Zn, a coarser mesh of k-points may change the gradient by up to a quarter, or by 0.04 × 10²¹ V/m² where it is small."]}, "run_times": {"this_property": ["r²SCAN single point with electric field gradients, 2 runs (12 atoms, spin-polarised): 24 s (600 k-points) and 48 s (1,176 k-points) on 16 vCPUs (AMD EPYC).", "r²SCAN single point (12 atoms, 600 k-points, spin-polarised): 27 s on 16 vCPUs (AMD EPYC).", "Together these used 26 vCPU-minutes."]}}